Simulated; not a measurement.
{"formula": "LiYSe2", "space_group": "R-3m", "property": "infrared spectrum", "method": {"name": "r²SCAN, from the harmonic vibrations at Γ and the Born charges", "program": "dft", "known_error": "In our tests of r²SCAN on 200 measured infrared and Raman lines of 41 crystals, half of the frequencies were within 1.6% and nine in ten within 7%, soft ones worst, but no intensity was compared with a measurement."}, "notes": ["By symmetry, the optical modes are A1g + Eg, seen in Raman spectra alone; and 2A2u + 2Eu, seen in infrared spectra alone.", "Only a few kinds of bond are examined in naming a mode's motion, so it may also stretch others.", "The lines are at their harmonic, transverse frequencies. Stability away from Γ wasn't calculated. Intensities are areas, averaged over directions and for a mole of the formula as it's written. A relative one has the largest as 100, and is null where symmetry forbids the line. Brackets give the direction of the field that is absorbed. Only the main shares of the kinetic energy are given.", "The remaining notes are on the crystal's structure and ground state.", "The gap in r²SCAN is typically 20 to 30% too narrow, by our tests."], "caution": "The crystal's structure or ground state is in some doubt; see the notes after the results.", "values": {"infrared_active_lines": 4, "strongest_line_cm-1": 154, "its_intensity_km_per_mol": 1180, "total_intensity_km_per_mol": 1758, "highest_polar_longitudinal_frequency_cm-1": 313, "lines": [{"frequency_cm-1": 128, "symmetry": "Eg", "relative_intensity": null, "raman_active": true, "kinetic_energy": "Se 100%"}, {"frequency_cm-1": 136, "symmetry": "Eu (⊥ c)", "relative_intensity": 0, "raman_active": false, "kinetic_energy": "Li 58%, Y 34%"}, {"frequency_cm-1": 154, "symmetry": "Eu (⊥ c)", "relative_intensity": 100, "raman_active": false, "kinetic_energy": "Li 39%, Y 31%, Se 30%", "motion": "stretches Y–Se"}, {"frequency_cm-1": 160, "symmetry": "A2u (∥ c)", "relative_intensity": 43, "raman_active": false, "kinetic_energy": "Li 39%, Y 31%, Se 30%", "motion": "stretches Y–Se"}, {"frequency_cm-1": 170, "symmetry": "A1g", "relative_intensity": null, "raman_active": true, "kinetic_energy": "Se 100%"}, {"frequency_cm-1": 268, "symmetry": "A2u (∥ c)", "relative_intensity": 6, "raman_active": false, "kinetic_energy": "Li 58%, Y 34%"}]}, "structure": {"cell": {"a": 4.063, "c": 19.479}, "sites": [["Li", "3a", 0, 0, 0], ["Y", "3b", 0, 0, 0.5], ["Se", "6c", 0, 0, 0.2506]], "relaxed_in": "r²SCAN", "starting_structure": "a calculated one from the Materials Project"}, "ground_state": {"method": "r²SCAN", "program": "dft", "energy_above_hull_meV_per_atom": 0, "magnetic_order": "none"}, "notes_on_the_results": {"notes": ["The Born charges, as means over directions and each element's atoms, are 1.42 for Li, 3.50 for Y and −2.46 for Se. A line's dipole needn't follow from the mean Born charges, since their principal values run from 2.26 to 4.12 for Y.", "The remaining notes are on the crystal's structure and ground state.", "Learned potentials relaxed some other structures of this formula and put them higher, and DFT didn't calculate them, so one may still be lower."]}, "run_times": {"this_property": ["r²SCAN DFPT Γ-point phonons, permittivity and Born charges with their ground state (4 atoms, 108 k-points, further k-points of its own for the field's response): 19 s on 4 vCPUs (AMD EPYC)."]}}